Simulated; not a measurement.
{"formula": "Fr2ThBr6", "space_group": "Fm-3m", "property": "electric field gradients and quadrupole couplings", "method": {"name": "r²SCAN+rVV10", "program": "dft", "known_error": "In our tests on 74 crystals, 83 quadrupole couplings of various elements lay typically 10% from the measured ones, and within 25% four times in five, though small ones can be far off."}, "notes": ["The gradients are for atoms at rest. Vzz is the tensor's principal value of largest size. A coupling is the size of eQVzz/h, for the isotope's tabulated quadrupole moment Q (Stone, IAEA, INDC(NDS)-0833, 2021).", "Spin–orbit coupling is left out, which can move the gradients at and beside Th. In our tests it moved some heavy elements' by next to nothing, and Bi's in Bi₂Se₃ by over half.", "The remaining notes are on the crystal's structure and ground state.", "Nearly all the compounds of Fr from which the hull is built are copies of like elements' compounds, so a missing competing phase is likelier than usual.", "The gap of a halide in r²SCAN+rVV10 is typically 25 to 35% too narrow, by our tests.", "With spin–orbit coupling a gap in r²SCAN+rVV10 is usually too narrow, so it needn't be nearer the real one than the gap without."], "values": {"sites": {"Fr": {"Vzz_1e21_V_per_m2": 0.0}, "Th": {"Vzz_1e21_V_per_m2": 0.0}, "Br": {"Vzz_1e21_V_per_m2": 2.6, "asymmetry": 0.0, "Vzz_axis": "along ⟨100⟩ (towards a neighbouring Th)", "isotope": "79Br", "quadrupole_coupling_size_MHz": 19.4, "highest_NQR_line_MHz": 9.72}}}, "structure": {"cell": {"a": 11.192}, "sites": [["Fr", "8c", 0.25, 0.25, 0.25], ["Th", "4a", 0, 0, 0], ["Br", "24e", 0.2533, 0, 0]], "relaxed_in": "r²SCAN+rVV10", "starting_structure": "a guess, made by putting other elements into another crystal's structure, with its cell estimated from like compounds, by learned potentials and a fit to DFT's volumes"}, "ground_state": {"method": "r²SCAN+rVV10", "program": "dft", "energy_above_hull_meV_per_atom": 0, "magnetic_order": "none"}, "notes_on_the_results": {"notes": ["Among the atoms of Br, Vzz lies along 3 different directions.", "By Löwdin's projections, Br's p orbital along the axis of Vzz holds 1.75 electrons, and the two across it 1.85 each on average. These counts move charge from anions to cations, so they compare only between sites with like neighbours, and to about 0.03 electron. In our tests an imbalance of under 0.2 electron followed the gradient poorly."]}, "run_times": {"this_property": ["r²SCAN+rVV10 single point with electric field gradients (9 atoms, 5×5×5 k-mesh): 22 s on 4 vCPUs (Intel Xeon).", "r²SCAN+rVV10 single point (9 atoms, 5×5×5 k-mesh): 25 s on 4 vCPUs (Intel Xeon).", "Together these used 3.1 vCPU-minutes."]}}